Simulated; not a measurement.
{"formula": "C8H10N4O2", "space_group": "P-1", "property": "relaxed structure and formation energy", "method": {"name": "r²SCAN+rVV10", "program": "dft", "known_error": "On molecular and organic crystals with hydrogen in our tests, none with a Hubbard U, it put 14 formation energies 0.1 eV per atom below their measured enthalpies, and made volumes 5% too small, on average. Its competing phases and elements may have used any of our builds. Put on one zero, their energies agreed within 0.13 meV per atom in nine of ten, but about one magnetic run in fifty ended in another state."}, "notes": ["The hull is built from a list of measured and predicted phases of these elements, in the same method. Most of those were relaxed by a learned potential and then loosely by DFT, which in a few left the potential's cell as it was.", "The formation energy leaves out zero-point energy, which matters with so much hydrogen.", "The cohesive energy is relative to free atoms, and not to free molecules.", "An organic compound can lie far above the hull and still keep, since its bonds change only over high barriers.", "The groups are judged by their atoms' distances, and leave out bonds to metals.", "A label such as C1 counts that element's sites, in the structure's order.", "The formation energy is relative to graphite, H₂ molecules, O₂ molecules and N₂ molecules.", "Our list of phases has no other structure of this formula, so none was compared."], "caution": "Some of these results are doubtful; see the notes after them.", "structure": {"cell": {"a": 5.835, "b": 7.307, "c": 10.088, "alpha": 100.83, "beta": 92.8, "gamma": 94.26}, "sites": [["C", "2i", 0.0692, 0.3781, 0.1535], ["C", "2i", 0.0891, 0.8444, 0.0931], ["C", "2i", 0.1404, 0.2293, 0.9254], ["C", "2i", 0.1606, 0.6993, 0.8677], ["C", "2i", 0.2178, 0.3408, 0.0475], ["C", "2i", 0.2395, 0.8093, 0.99], ["C", "2i", 0.2486, 0.7253, 0.5071], ["C", "2i", 0.3499, 0.2746, 0.5699], ["H", "2i", 0.1435, 0.6113, 0.5364], ["H", "2i", 0.2541, 0.1987, 0.8438], ["H", "2i", 0.2761, 0.6705, 0.7869], ["H", "2i", 0.1336, 0.8122, 0.4629], ["H", "2i", 0.2505, 0.356, 0.6446], ["H", "2i", 0.3477, 0.8084, 0.5948], ["H", "2i", 0.2848, 0.281, 0.4678], ["H", "2i", 0.3341, 0.1282, 0.5809], ["H", "2i", 0.3935, 0.4024, 0.0628], ["H", "2i", 0.4158, 0.869, 1.0067], ["O", "2i", 0.0344, 0.9996, 0.3078], ["O", "2i", 0.3801, 0.0124, 0.2378], ["N", "2i", 0.1302, 0.4918, 0.2788], ["N", "2i", 0.1725, 0.9589, 0.2203], ["N", "2i", 0.3477, 0.5419, 0.2957], ["N", "2i", 0.4107, 0.6526, 0.4098]], "relaxed_in": "r²SCAN+rVV10", "before_relaxation": {"source": "a measured one from the Crystallography Open Database", "space_group": "P-1", "cell": {"a": 5.966, "b": 7.681, "c": 10.483, "alpha": 103.29, "beta": 93.08, "gamma": 94.61}, "sites": [["C", "2i", 0.0663, 0.3833, 0.1552], ["C", "2i", 0.0933, 0.8382, 0.0842], ["C", "2i", 0.1292, 0.2366, 0.9329], ["C", "2i", 0.1551, 0.695, 0.8655], ["C", "2i", 0.2071, 0.3478, 0.0518], ["C", "2i", 0.2349, 0.8047, 0.9841], ["C", "2i", 0.2471, 0.7236, 0.5056], ["C", "2i", 0.3622, 0.2697, 0.574], ["H", "2i", 0.1, 0.661, 0.478], ["H", "2i", 0.22, 0.209, 0.871], ["H", "2i", 0.234, 0.669, 0.8], ["H", "2i", 0.236, 0.849, 0.513], ["H", "2i", 0.282, 0.326, 0.644], ["H", "2i", 0.294, 0.705, 0.589], ["H", "2i", 0.295, 0.286, 0.493], ["H", "2i", 0.353, 0.143, 0.569], ["H", "2i", 0.376, 0.405, 0.062], ["H", "2i", 0.38, 0.86, 0.999], ["O", "2i", 0.0481, 0.988, 0.2976], ["O", "2i", 0.3771, 0.0123, 0.2255], ["N", "2i", 0.1275, 0.4978, 0.2805], ["N", "2i", 0.1791, 0.954, 0.2109], ["N", "2i", 0.339, 0.5497, 0.2953], ["N", "2i", 0.4051, 0.6584, 0.4088]]}}, "values": {"formation_energy_eV_per_atom": -0.029, "energy_above_hull_meV_per_atom": 390, "cohesive_energy_eV_per_atom": 4.61, "band_gap_eV": 1.85, "gap_is_direct": false, "least_direct_gap_eV": 1.87, "density_g_per_cm3": 1.53, "volume_Å3_per_atom": 8.76, "magnetic_order": "none", "covalent_groups_of_non_metals_per_formula_unit": {"C8H10N4O2": 1}, "dimensions_of_bonding": 0, "is_polar": false, "nearest_neighbours_Å": {"C–H": 1.08, "O–N": 1.23, "N–N": 1.29, "C–N": 1.39}, "neighbours": {"C1 and C2": "1 N at 1.39 to 1.43 Å and 2 C at 1.39 to 1.41 Å", "C3, C4, C5 and C6": "1 H at 1.08 Å and 2 C at 1.38 to 1.41 Å (C–C–C 119 to 121°)", "C7 and C8": "3 H at 1.09 Å and 1 N at 1.45 Å", "H1, H2, H3, H4, H5, H6, H7, H8, H9 and H10": "1 C at 1.08 to 1.09 Å", "O1 and O2": "1 N at 1.23 to 1.24 Å", "N1": "1 N at 1.29 Å and 1 C at 1.39 Å (N–N–C 113°)", "N2": "2 O at 1.23 and 1.24 Å (123° apart) and 1 C at 1.43 Å", "N3": "2 N at 1.29 and 1.30 Å (115° apart)", "N4": "1 N at 1.30 Å and 2 C at 1.45 Å"}, "lowest_mixture_of_other_formulas": [{"formula": "NH4CH2O2N", "space_group": "Ibam", "share_of_atoms": 0.458, "formation_energy_eV_per_atom": -0.731, "structure_is_from": "the Materials Project"}, {"formula": "C", "share_of_atoms": 0.271}, {"formula": "NH3", "space_group": "P2_13", "share_of_atoms": 0.167, "formation_energy_eV_per_atom": -0.365, "structure_is_from": "the Materials Project"}, {"formula": "C3H6N6", "space_group": "P2_1/c", "share_of_atoms": 0.104, "formation_energy_eV_per_atom": -0.23}], "energy_above_that_mixture_meV_per_atom": 390}, "measured": ["The calculation began from the structure of COD 2100767 (Neidle and Wilman, Acta Crystallographica B, 1992, doi:10.1107/S0108768191013599).", "Measured: volume 9.68 Å³/atom (diffraction)."], "notes_on_the_results": {"notes": ["DFT reaches this structure both by itself and after a learned potential has taken the relaxation's first steps. No distortion of lower symmetry was looked for, except any that an order of spins or orbitals brings, so the crystal may be unstable against one.", "Its volume ends 10% smaller than in the measured structure from which it began. The calculation leaves out thermal and zero-point expansion.", "The strongest bonds, judged by their lengths, form separate C₈H₁₀O₂N₄ groups, and the shortest contact between those is H–H at 2.12 Å. Between atoms other than H it is C–O at 3.10 Å.", "No moments survive from a start with parallel spins.", "The band gap is indirect, from Γ to a point near k = (0.25, −0.22, 0.02). The least direct gap lies at Γ. Here k is in the reciprocal axes of the conventional cell.", "In our tests on crystals of molecules, so narrow a gap in r²SCAN+rVV10 was typically 25 to 40% narrower than HSE06's, which may itself be too narrow."]}, "run_times": {"relaxation_and_ground_state": ["The learned potential PET-MAD, first guess at the structure, which DFT may not use (48 atoms): 42 s on 4 vCPUs (AMD EPYC).", "r²SCAN+rVV10 single point, 2 runs (48 atoms, 24 k-points, spin-polarised): 24 to 30 s each on 16 vCPUs (Intel Xeon).", "r²SCAN+rVV10 relaxation, 5 runs (48 atoms): from 11 s (18 k-points, 2 steps) to 32 s (24 k-points, 20 steps) on 16 vCPUs, summing to 1.9 min.", "r²SCAN+rVV10 single point with band energies, 2 runs (48 atoms, 24 k-points): 17 s (bands at 23 k-points) and 22 s (bands at 114 k-points) on 16 vCPUs (Intel Xeon).", "Together these used 58 vCPU-minutes."]}}